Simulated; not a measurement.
{"formula": "PdPtAu2Sn6", "space_group": "P2_1/c", "property": "Mössbauer parameters", "of": {"nucleus": "119Sn"}, "method": {"name": "r²SCAN", "program": "dft", "known_error": "In our tests its isomer shifts missed 27 measured ones by 0.12 mm/s on average, and its splittings were typically a quarter off, and too large for tin(II)."}, "notes": ["The parameters are for atoms at rest. Velocities are for the γ ray of 23.87 keV. The splitting has the sign of eQVzz, for the excited level's tabulated quadrupole moment Q of −132 mb (Stone, IAEA, INDC(NDS)-0833, 2021). A site's number counts its element's sites in the structure's order.", "The isomer shift is against CaSnO₃ or SnO₂, from the density at the nucleus by a straight line that is fitted to the measured shifts of 27 sites. How well it ranks similar crystals hasn't been tested.", "Spin–orbit coupling is left out, which can move the gradients at and beside Pt, Au and Sn. In our tests it moved some heavy elements' by next to nothing, and Bi's in Bi₂Se₃ by over half."], "structure": {"cell": {"a": 7.185, "b": 6.586, "c": 11.982, "beta": 126.44}, "sites": [["Pd", "2a", 0, 0, 0], ["Pt", "2d", 0.5, 0, 0.5], ["Au", "4e", 0.2056, 0.1637, 0.7291], ["Sn", "4e", 0.092, 0.1663, 0.411], ["Sn", "4e", 0.2534, 0.6519, 0.416], ["Sn", "4e", 0.4137, 0.5369, 0.7507]], "relaxed_in": "r²SCAN", "starting_structure": "a calculated one from the Alexandria database"}, "values": {"sites": {"Sn1": {"isomer_shift_mm_per_s": 2.32, "quadrupole_splitting_mm_per_s": 1.52, "Vzz_1e21_V_per_m2": -17.2, "asymmetry": 0.63, "Vzz_axis": "at 24° to its shortest bond (to Pt)"}, "Sn2": {"isomer_shift_mm_per_s": 2.37, "quadrupole_splitting_mm_per_s": 1.27, "Vzz_1e21_V_per_m2": -15.3, "asymmetry": 0.04, "Vzz_axis": "at 21° to its shortest bond (to Pt)"}, "Sn3": {"isomer_shift_mm_per_s": 2.24, "quadrupole_splitting_mm_per_s": -1.62, "Vzz_1e21_V_per_m2": 19.4, "asymmetry": 0.17, "Vzz_axis": "at 81° to its shortest bond (to Pt)"}}, "mean_isomer_shift_mm_per_s": 2.31}, "ground_state": {"method": "r²SCAN", "program": "dft", "energy_above_hull_meV_per_atom": 59, "magnetic_order": "none"}, "notes_on_the_results": {"notes": ["By Löwdin's projections, Sn1's valence shell holds 1.60 s and 2.52 p electrons, of which the p orbital along the axis of Vzz holds 0.94 electrons, and the two across it 0.79 each on average; Sn2's valence shell holds 1.61 s and 2.51 p electrons, of which the p orbital along the axis of Vzz holds 0.92 electrons, and the two across it 0.79 each on average; Sn3's valence shell holds 1.60 s and 2.55 p electrons, of which the p orbital along the axis of Vzz holds 0.71 electrons, and the two across it 0.92 each on average. These counts move charge from anions to cations, so they compare only between sites with like neighbours, and to about 0.03 electron. In our tests such counts followed large changes of a gradient, but not always those of about 10%. In a few test crystals an s electron was worth about +3.6 mm/s of shift, and a p electron −0.4."]}, "run_times": {"this_property": ["r²SCAN single point with electric field gradients, 2 runs (20 atoms): 62 s (200 k-points) and 98 s (420 k-points) on 16 vCPUs (Intel Xeon).", "r²SCAN single point (20 atoms, 200 k-points): 50 s on 16 vCPUs (Intel Xeon).", "Together these used 56 vCPU-minutes."]}}